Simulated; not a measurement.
{"formula": "PbU3O8", "space_group": "P-1", "property": "magnetic ground state among collinear orders", "method": {"name": "r²SCAN+U (U = 1 eV on uranium)", "program": "dft", "known_error": "On oxides and halides of Ce and uranium we have tested it on only two measured magnets, which are too few to give its error."}, "notes": ["The moments are spins alone, and a site's is that within a sphere whose radius is about 0.4 of its atom's shortest bond.", "A label such as U3 counts that element's sites, in the structure's order.", "The values with spin–orbit coupling rest on a further run, with no atom moved and the spins started along c. All the others leave it out. A small change in an actinide's spin doesn't show that the coupling matters little.", "The moments on uranium are the spins alone, without the orbital moment, which opposes the spin and is usually as large or larger. The real moments on uranium, and their order, may be quite different, or they may vanish.", "In our tests on UO₂, CeO₂ and CeF₃, the gap in r²SCAN+U was about 1 to 3 eV too narrow (against the measured gaps in Chen and Kaltsoyannis, J. Phys. Chem. C 126, 11426, 2022; Lukens et al., Chemical Science, 2023; and Itoh et al., Journal of Luminescence, 2009).", "With spin–orbit coupling a gap in r²SCAN+U is usually too narrow, so it needn't be nearer the real one than the gap without.", "With a U, an order of the f orbitals can distort a crystal far more than it really does."], "caution": "Some of these results are doubtful; see the notes after them.", "structure": {"cell": {"a": 3.856, "b": 6.668, "c": 6.872, "alpha": 110.37, "beta": 90.31, "gamma": 90.04}, "sites": [["Pb", "1a", 0, 0, 0], ["U", "1e", 0.5, 0.5, 0], ["U", "1f", 0.5, 0, 0.5], ["U", "1g", 0, 0.5, 0.5], ["O", "2i", 0.0198, 0.1485, 0.4026], ["O", "2i", 0.0322, 0.5899, 0.8611], ["O", "2i", 0.4687, 0.604, 0.3784], ["O", "2i", 0.4831, 0.1597, 0.8545]], "relaxed_in": "r²SCAN+U (U = 1 eV on uranium)", "starting_structure": "a calculated one, made by putting other elements into a structure from the Materials Project or the Crystallography Open Database and relaxing it with the learned potential PET-OMat"}, "values": {"magnetic_order": "ferromagnetic", "kind_of_order_is_decided_in_this_method": true, "net_moment_μB_per_formula_unit": 4.0, "magnetisation_T": 0.28, "site_moments_μB": {"U3": 0.98, "U2": 1.66, "U1": 0.92, "O4": -0.05, "O3": -0.03, "O1": -0.05, "O2": -0.03}, "with_spin_orbit": {"sizes_of_spin_moments_μB": {"U": {"from": 0.84, "to": 1.56}}, "net_spin_moment_μB_per_formula_unit": 3.73}, "without_it_on_the_same_k_points": {"sizes_of_spin_moments_μB": {"U": {"from": 0.92, "to": 1.66}}, "net_spin_moment_μB_per_formula_unit": 4.0}, "list_of_orders": [{"order": "parallel spins", "energy_meV_per_magnetic_atom": 0}, {"order": "spins opposed in 1/4 of the U2–U3 pairs at 3.85 Å, half of the U3–U3 pairs at 3.86 Å and none of the U1–U2 pairs at 3.87 Å", "energy_meV_per_magnetic_atom": 3.1}, {"order": "spins opposed in none of the U2–U3 pairs at 3.85 Å, none of the U3–U3 pairs at 3.86 Å and half of the U1–U2 pairs at 3.87 Å", "energy_meV_per_magnetic_atom": 3.9}, {"order": "spins opposed in all of the U2–U3 pairs at 3.85 Å, none of the U3–U3 pairs at 3.86 Å and all of the U1–U2 pairs at 3.87 Å", "energy_meV_per_magnetic_atom": 12.9}]}, "ground_state": {"method": "r²SCAN+U", "program": "dft", "energy_above_hull_meV_per_atom": 9}, "notes_on_the_results": {"notes": ["By their coarse meshes of k-points, the list's energies can be several meV off.", "The crystal's relaxation began in space group Cmmm with 12 atoms in the primitive cell, and didn't keep that symmetry.", "This is the lowest state found from 22 collinear starts. The list's distances and energies, per U, are from rougher runs with fewer k-points, on the structure relaxed from parallel spins. With the two compared states relaxed and with the full k-points, the best other state of short period (spins opposed in none of the U2–U3 pairs at 3.85 Å, none of U3–U3 at 3.86 Å and half of U1–U2 at 3.87 Å) lies 3.9 meV per U higher. An order that turns over less often, as with two layers up and two down, or unevenly, as with one spin in four, lies closer to parallel spins, at +2.7 meV per U with the full k-points, but isn't counted as the best other state. The list leaves out further states, from +5.4 up.", "The electrons with a U may settle in several states, and this is the lowest that a search found in this cell. The orbitals with a U have less symmetry than the starting structure, and the atoms were free to follow."]}}